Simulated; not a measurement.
{"material": "amorphous SiO₂/largely crystalline HfO₂ with an oxide layer of 75% U and 25% Yb", "family": "dipole layers between amorphous silica and largely crystalline hafnia", "design": {"dopant": "U", "codopant": "Yb", "share": 25}, "added_cations_1e14_per_cm2": {"U": 5.44, "Yb": 1.81}, "method": "Learned potentials made this structure. NEP89 quenched the two films, and PET-MAD relaxed them, and then, with every mass set to 25 u, melted the middle of the stack at 5000 K, held it at 3200 K for 4.5 ps, cooled it to 1400 K in 9 ps and then to 100 K, and relaxed it. r²SCAN in VASP at 420 eV (PAW, Γ point, dipole correction) then relaxed it for up to 12 steps, towards 0.12 eV/Å. Atoms tagged 0 stayed where the potentials put them, and those tagged 2 moved as one body. A threshold shift is the vacuum step of a blank, which is the same stack with a layer of HfO₂, less this stack's. The learned potential is poor for open 4f shells, so it melted Lu in place of Yb, and only the DFT relaxation tells the two apart. There Yb is trivalent, with its 4f electrons held in the core, so their levels are left out of the gap. Our DFT code has no PAW file of Eu, Gd or Yb with 4f in the core, so VASP calculated these cells. The undoped ones are our DFT code's.", "check_against_measurements": "This method missed its check: for six elements, differences between mean shifts were 0.32 V off, where 0.25 was allowed and predicting no change gives 0.44. That supports a large change's direction, and not its size. The other quantities are unchecked. No measured shift was compared for U. No measured shift was compared for Yb.", "limits": "There is no silicon channel, gate metal or fixed charge, and the layer was put at the interface by hand. The potentials have no explicit long-range electrostatics. PET-MAD's energies favour large dipoles more than r²SCAN's do, so it probably exaggerates differences between layers. The slab's free faces can set its gap. The melt's height is fixed by an assumed volume for each oxide, which the added thickness mostly repeats.", "note": "This is one small glass. Its step scatters from glass to glass by 0.6 to 1.2 V, depending on the layer, so only the mean of many is a prediction. A state's shares are of its weight inside VASP's PAW spheres, and another division would give other shares.", "zero_of_the_shifts": "The blank only adds HfO₂ to HfO₂, which should shift nothing, yet its vacuum step lies 0.26 ± 0.05 V from that of the stack with no layer, for an unknown cause. So the zero of these shifts is unsure by about that much, and those from the blank were mostly more negative than the measured ones. This layer's mean shift is negative from the blank and positive from the stack with no layer, so the calculation doesn't show which way it moves a threshold.", "threshold_shift_of_all_cells_V": {"mean": -0.079, "standard_error": 0.065, "cells": 127, "mean_from_the_stack_with_no_layer": 0.186}, "r2SCAN": {"vacuum_step_hafnia_less_silica_eV": -0.978, "slab_gap_eV": 1.201, "highest_filled_state_shares": {"O": 0.93, "Si": 0.0, "Hf": 0.07, "U": 0.0, "Yb": 0.0}, "lowest_empty_state_shares": {"O": 0.01, "Si": 0.0, "Hf": 0.0, "U": 0.99, "Yb": 0.0}, "threshold_shift_V": -0.483, "largest_force_left_eV_per_angstrom": 0.699, "dopants": {"U": {"effective_coordination_number": 4.34, "oxygen_bond_angstrom": 2.0, "share_of_its_oxygens_on_Si": 0.23, "share_of_its_oxygens_on_Hf": 0.5}, "Yb": {"effective_coordination_number": 4.51, "oxygen_bond_angstrom": 2.148, "share_of_its_oxygens_on_Si": 0.8, "share_of_its_oxygens_on_Hf": 0.0}}, "Si_O_Si_bridges": 41, "oxygens_on_one_Si": 14, "O_O_bonds": 0}, "structure_from_the_learned_potentials": {"cell_angstrom": [10.5, 10.5, 30.0], "elements": "O Si O O O O O O O O O O O Si Si Si O O Si Si O O O O Si Si O Si Si O Si O Si O O O O Si O Si Si O O O Si O O O O O Si O O O O O O O Si O Si O Si O O Si Si Si Si O O O Hf O O Hf Hf O O O O O O O O O O O O Hf O O O Hf O Hf O O O O O O Hf O Hf O O Hf Hf Hf O O Hf O O O Hf Hf O O O O Hf O Hf Hf O Hf O Hf O Hf O O Hf Hf O O O Hf O O O Hf O O U O U O O O O Yb O O O O O O Yb O O O O U U U U O O O O", "tags": "01100111000100001100110111110001100100111000001010010110000111100011001111121122222111212221111211212221112211212222112211212122112221122211121211111111111111111111111111111", "positions_angstrom": [[9.02, 7.674, 6.005], [9.015, 8.294, 11.918], [3.915, 8.256, 10.176], [6.569, 7.898, 8.615], [5.704, 0.952, 7.657], [3.844, 5.669, 12.179], [8.95, 6.665, 11.951], [2.786, 1.553, 9.86], [7.184, 9.766, 6.067], [5.627, 4.313, 5.439], [6.888, 3.154, 7.324], [6.51, 5.805, 12.933], [9.786, 10.264, 5.965], [10.114, 6.482, 6.343], [3.222, 9.884, 6.285], [6.782, 3.162, 5.696], [10.378, 9.077, 11.852], [5.264, 7.886, 12.352], [4.653, 4.762, 6.705], [9.652, 3.538, 5.98], [5.727, 6.064, 10.366], [1.865, 6.741, 10.727], [3.261, 10.345, 7.837], [5.964, 2.416, 9.723], [8.082, 5.498, 12.671], [2.399, 7.896, 9.685], [1.753, 9.431, 9.665], [0.16, 5.978, 14.047], [9.175, 4.836, 8.602], [6.327, 1.685, 5.205], [5.993, 0.391, 6.133], [6.913, 10.451, 9.552], [4.242, 8.978, 11.634], [0.166, 2.249, 5.838], [3.303, 5.57, 6.28], [0.394, 6.129, 17.784], [5.41, 5.811, 7.671], [2.508, 6.942, 6.697], [5.142, 10.292, 11.626], [4.075, 2.058, 14.155], [7.577, 9.033, 9.212], [2.224, 7.022, 8.29], [3.272, 8.268, 6.205], [9.987, 6.098, 7.935], [8.67, 9.215, 6.496], [1.891, 0.118, 5.664], [8.1, 8.551, 10.629], [4.352, 3.371, 7.541], [7.451, 1.325, 11.868], [10.084, 5.055, 5.533], [0.534, 0.724, 6.367], [9.882, 4.281, 9.967], [1.067, 7.062, 5.986], [2.919, 9.154, 12.511], [0.604, 5.316, 15.428], [8.748, 9.251, 8.117], [8.274, 3.358, 5.124], [9.363, 3.619, 7.563], [5.638, 2.512, 8.13], [2.689, 1.119, 14.495], [7.11, 1.363, 10.275], [0.224, 10.466, 14.764], [2.294, 5.496, 11.682], [4.597, 10.316, 5.565], [0.81, 0.624, 7.997], [6.348, 6.304, 8.871], [2.546, 2.374, 11.318], [5.319, 6.32, 11.926], [2.168, 0.381, 8.887], [7.698, 5.417, 8.866], [8.21, 8.884, 13.248], [1.172, 5.523, 12.872], [10.464, 2.115, 19.539], [6.887, 4.641, 16.316], [5.029, 1.108, 19.741], [1.843, 0.736, 24.443], [1.773, 9.968, 20.701], [3.248, 5.904, 16.866], [3.592, 7.135, 24.875], [3.592, 9.942, 24.816], [7.091, 9.944, 24.824], [7.094, 1.885, 24.874], [3.593, 4.692, 24.821], [7.1, 0.715, 21.025], [7.216, 3.443, 21.199], [10.46, 6.018, 20.64], [8.833, 4.739, 22.867], [6.99, 8.545, 17.664], [8.841, 7.46, 23.06], [8.842, 0.738, 24.446], [5.341, 9.987, 22.862], [10.468, 7.577, 14.258], [3.308, 3.474, 17.628], [5.405, 9.967, 20.805], [8.743, 0.939, 19.204], [1.843, 5.987, 24.448], [8.032, 4.149, 11.817], [9.561, 3.592, 16.834], [8.832, 9.988, 22.862], [7.039, 8.753, 21.12], [7.09, 4.694, 24.829], [5.342, 4.738, 22.867], [5.344, 0.737, 24.447], [8.323, 6.962, 16.039], [3.598, 7.323, 18.345], [3.559, 9.196, 21.283], [3.592, 1.883, 24.874], [0.093, 3.323, 23.348], [1.646, 4.643, 17.09], [1.68, 4.795, 20.729], [1.84, 4.734, 22.865], [5.614, 3.358, 18.589], [3.594, 8.572, 23.345], [1.843, 2.208, 23.056], [5.343, 7.46, 23.062], [1.84, 9.983, 22.86], [0.197, 7.478, 19.252], [8.701, 4.814, 20.67], [0.09, 9.942, 24.813], [0.093, 7.135, 24.874], [1.861, 8.692, 19.005], [8.6, 1.978, 9.801], [0.093, 8.572, 23.344], [7.353, 9.907, 15.379], [7.093, 3.328, 23.351], [8.82, 10.067, 20.716], [7.094, 7.136, 24.876], [3.593, 3.324, 23.348], [0.037, 3.493, 21.227], [7.08, 2.192, 19.605], [0.094, 1.883, 24.873], [8.841, 5.989, 24.451], [5.345, 2.21, 23.062], [0.196, 8.705, 21.172], [4.985, 4.437, 16.958], [5.344, 5.988, 24.452], [8.843, 2.212, 23.06], [0.091, 4.693, 24.819], [1.259, 3.748, 18.999], [3.664, 2.514, 19.338], [8.808, 3.378, 19.276], [1.842, 7.457, 23.058], [3.344, 3.572, 21.001], [7.092, 8.577, 23.348], [2.572, 6.249, 19.662], [5.313, 6.203, 18.269], [1.619, 0.984, 16.227], [5.232, 0.932, 14.445], [8.852, 5.219, 16.545], [3.59, 0.705, 17.148], [4.354, 3.337, 15.108], [8.958, 8.485, 19.382], [10.099, 8.881, 16.876], [1.244, 10.236, 12.84], [0.492, 1.055, 17.763], [5.017, 8.694, 19.192], [7.096, 6.198, 20.691], [4.338, 8.69, 16.569], [2.218, 3.965, 11.045], [1.161, 1.604, 11.738], [6.536, 10.393, 13.15], [1.392, 2.887, 15.992], [8.467, 5.906, 18.694], [0.034, 0.696, 20.962], [2.186, 1.213, 19.774], [9.157, 8.962, 15.284], [5.433, 10.172, 16.895], [9.525, 2.762, 11.423], [6.999, 7.364, 19.162], [3.681, 2.313, 12.518], [6.51, 1.0, 17.52], [9.086, 5.315, 13.987], [9.836, 2.742, 13.186]]}, "structure_after_r2SCAN": {"cell_angstrom": [10.5, 10.5, 30.0], "elements": "O Si O O O O O O O O O O O Si Si Si O O Si Si O O O O Si Si O Si Si O Si O Si O O O O Si O Si Si O O O Si O O O O O Si O O O O O O O Si O Si O Si O O Si Si Si Si O O O Hf O O Hf Hf O O O O O O O O O O O O Hf O O O Hf O Hf O O O O O O Hf O Hf O O Hf Hf Hf O O Hf O O O Hf Hf O O O O Hf O Hf Hf O Hf O Hf O Hf O O Hf Hf O O O Hf O O O Hf O O U O U O O O O Yb O O O O O O Yb O O O O U U U U O O O O", "tags": "01100111000100001100110111110001100100111000001010010110000111100011001111121122222111212221111211212221112211212222112211212122112221122211121211111111111111111111111111111", "positions_angstrom": [[9.02, 7.674, 6.005], [8.954, 8.201, 11.895], [3.86, 8.195, 10.174], [6.569, 7.898, 8.615], [5.704, 0.952, 7.657], [3.7, 5.699, 12.144], [8.758, 6.583, 11.826], [2.744, 1.576, 9.823], [7.184, 9.766, 6.067], [5.627, 4.313, 5.439], [6.888, 3.154, 7.324], [6.342, 5.721, 12.863], [9.786, 10.264, 5.965], [10.114, 6.482, 6.343], [3.222, 9.884, 6.285], [6.782, 3.162, 5.696], [10.375, 8.87, 11.882], [5.168, 7.893, 12.358], [4.653, 4.762, 6.705], [9.652, 3.538, 5.98], [5.672, 6.079, 10.346], [1.746, 6.733, 10.702], [3.261, 10.345, 7.837], [5.878, 2.401, 9.733], [7.878, 5.396, 12.493], [2.334, 7.884, 9.682], [1.736, 9.438, 9.667], [-0.095, 5.774, 13.951], [9.175, 4.836, 8.602], [6.327, 1.685, 5.205], [5.993, 0.391, 6.133], [6.824, 10.414, 9.497], [4.172, 8.987, 11.585], [0.166, 2.249, 5.838], [3.303, 5.57, 6.28], [-0.332, 5.612, 17.604], [5.41, 5.811, 7.671], [2.508, 6.942, 6.697], [5.102, 10.277, 11.535], [3.805, 1.76, 14.04], [7.564, 9.037, 9.191], [2.224, 7.022, 8.29], [3.272, 8.268, 6.205], [9.987, 6.098, 7.935], [8.67, 9.215, 6.496], [1.891, 0.118, 5.664], [8.097, 8.632, 10.624], [4.352, 3.371, 7.541], [7.392, 1.255, 11.82], [10.084, 5.055, 5.533], [0.534, 0.724, 6.367], [9.857, 4.253, 9.978], [1.067, 7.062, 5.986], [2.84, 9.21, 12.431], [0.237, 5.042, 15.306], [8.748, 9.251, 8.117], [8.274, 3.358, 5.124], [9.363, 3.619, 7.563], [5.638, 2.512, 8.13], [2.39, 0.932, 14.395], [6.996, 1.307, 10.237], [0.052, 10.138, 14.807], [2.153, 5.478, 11.646], [4.597, 10.316, 5.565], [0.81, 0.624, 7.997], [6.348, 6.304, 8.871], [2.406, 2.349, 11.253], [5.182, 6.328, 11.883], [2.168, 0.381, 8.887], [7.698, 5.417, 8.866], [8.127, 8.8, 13.209], [0.998, 5.442, 12.81], [9.682, 1.602, 19.252], [6.211, 4.508, 16.247], [4.242, 0.756, 19.789], [1.04, 0.216, 24.19], [1.028, 9.452, 20.469], [2.641, 5.26, 16.834], [2.789, 6.614, 24.622], [2.789, 9.422, 24.562], [6.288, 9.423, 24.57], [6.291, 1.365, 24.62], [2.79, 4.172, 24.568], [6.37, 0.157, 20.77], [6.45, 2.904, 20.946], [9.684, 5.512, 20.371], [8.03, 4.219, 22.614], [6.218, 7.841, 17.322], [8.038, 6.94, 22.806], [8.039, 0.218, 24.192], [4.538, 9.467, 22.609], [10.185, 7.36, 14.24], [2.495, 2.647, 17.259], [4.626, 9.501, 20.586], [8.006, 0.405, 18.952], [1.04, 5.466, 24.194], [7.851, 4.054, 11.625], [8.866, 3.307, 16.582], [8.028, 9.467, 22.608], [6.221, 8.217, 20.868], [6.287, 4.174, 24.576], [4.538, 4.218, 22.613], [4.541, 0.217, 24.194], [7.877, 6.754, 15.748], [2.856, 6.807, 18.215], [2.803, 8.653, 21.018], [2.789, 1.362, 24.62], [-0.71, 2.803, 23.094], [0.956, 4.142, 16.94], [0.867, 4.296, 20.523], [1.037, 4.214, 22.612], [4.833, 2.812, 18.354], [2.791, 8.052, 23.091], [1.04, 1.688, 22.803], [4.54, 6.939, 22.809], [1.037, 9.463, 22.607], [-0.574, 7.023, 19.019], [7.964, 4.248, 20.443], [-0.713, 9.422, 24.56], [-0.71, 6.614, 24.62], [1.174, 8.116, 18.85], [8.481, 1.923, 9.714], [-0.71, 8.051, 23.09], [7.152, 9.66, 15.321], [6.29, 2.808, 23.097], [8.08, 9.566, 20.477], [6.291, 6.616, 24.623], [2.79, 2.803, 23.094], [-0.76, 2.976, 20.968], [6.322, 1.648, 19.389], [-0.709, 1.363, 24.619], [8.038, 5.469, 24.197], [4.542, 1.69, 22.808], [-0.582, 8.206, 20.891], [4.342, 3.961, 16.815], [4.54, 5.468, 24.198], [8.04, 1.691, 22.806], [-0.712, 4.173, 24.565], [0.57, 3.21, 18.796], [2.898, 2.042, 19.204], [8.034, 2.842, 19.015], [1.039, 6.937, 22.805], [2.531, 3.075, 20.828], [6.289, 8.057, 23.094], [1.818, 5.672, 19.45], [4.562, 5.705, 18.355], [1.279, 0.852, 16.184], [4.969, 0.664, 14.305], [8.229, 4.971, 16.285], [2.962, -0.081, 16.961], [4.014, 3.031, 15.017], [8.136, 7.976, 19.152], [9.675, 8.323, 16.968], [1.114, 10.2, 12.827], [-0.204, 0.75, 17.444], [4.282, 8.298, 18.883], [6.435, 5.658, 20.574], [3.601, 7.898, 16.382], [2.14, 3.947, 11.015], [1.004, 1.579, 11.64], [6.451, 10.28, 13.102], [0.57, 2.544, 15.604], [7.742, 5.429, 18.484], [-0.697, 0.181, 20.658], [1.498, 0.649, 19.459], [8.894, 8.703, 15.296], [4.769, 9.336, 16.75], [9.388, 2.685, 11.338], [6.269, 6.808, 19.036], [3.501, 2.165, 12.451], [5.685, 0.186, 17.602], [8.841, 5.13, 13.802], [9.627, 2.634, 13.123]]}, "run_times": ["melt and quench of 2 cells with the learned potential PET-MAD, 64 runs (173 atoms): 2,969 to 5,810 s each on 4 vCPUs (AMD EPYC, Intel Xeon).", "r²SCAN relaxation in VASP, 127 runs (173 atoms): 1,730 to 6,597 s each on 16 vCPUs (AMD EPYC, Intel Xeon).", "HSE06 single point in VASP, 4 runs (173 atoms): 1,782 to 3,195 s each on 16 vCPUs (AMD EPYC, Intel Xeon).", "r²SCAN relaxation in VASP, with no result as it passed its time limit: 24,004 s on 16 vCPUs (Intel Xeon)."]}